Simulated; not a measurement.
{"material": "amorphous WO₃", "defect": "Re in place of W", "method": "These results are calculated by density functional theory, in the hybrid HSE06 unless a key names another functional. The film is modelled by 6 periodic cells, with no surface, which were chosen from 7 for a low energy and a wide gap. First the learned potential PET-MAD-S 1.6 quenched them from the melt at about 70 K/ps, with springs to keep hot anions from pairing. r²SCAN then aged each by keeping whichever of over 100 local disturbances lowered it, and r²SCAN+rVV10 relaxed it to zero stress. Plain r²SCAN then relaxed its atoms once more. Each site is a random W atom of a cell. The film only relaxes about the defect, and isn't melted or annealed with it, so an impurity that was there during growth may be bonded otherwise. Our plane-wave PAW DFT code relaxed each charge at fixed volume and spin, first in r²SCAN (500 eV) from distorted starts and from the neighbouring charges' structures, and then in HSE06 (450 eV) from the best of those, at Γ. Spin–orbit coupling and zero-point motion are left out. Charged cells have Kumagai and Oba's correction, and vertical levels that of Gake et al., both in our own code, with the film's dielectric constants from perturbation theory in r²SCAN, at Γ in one to three of its cells. A carrier that is trapped away from the defect gets a point charge of its own, even in a neutral cell. Where such a neutral has one pair and no spin, the defect's point charge is shifted by the dipole of the ions' moves. With a distant carrier the correction is rough, and can be off by more than the error stated below.", "known_error": "In our tests, mostly on vacancies, H and main-group guests in oxides and nitrides, a site's thermodynamic level in HSE06 moved by 0.05 eV in VASP at the same structures (root mean square), by 0.2 in a cell four times as large, and by 0.2 with 60% more starts, which moved a mean of six sites by 0.1. Most hardly moved, and a few by 1 eV or more. Those starts moved HSE06's vertical levels by 0.4 eV, and formation energies in both HSE06 and r²SCAN by 0.2, apart from two sites in Si₃N₄. Where we compared them, HSE06's gaps of such cells lay from about 1.5 eV under measured ones (SiO₂ and AlN) to about 1 over (Nb₂O₅), so whether a level near an edge is in a real film's gap isn't settled.", "check_against_measurements": "In HSE06, eleven vertical levels in amorphous oxides were 0.9 eV from measured absorption, photoemission and detrapping energies (root mean square), which misses our bar of 0.6, though an absorption also has the attraction that these leave out. The error in a change was 1.2 eV, against 2.1 for predicting none. HSE06's thermodynamic levels in two silicate glasses failed against redox potentials in melts: under 80% of pairs were in order, and changes were worse than predicting none. A melt compensates each charge and these cells don't, and the errors follow the defect's charge, by about 1 eV for each unit.", "definitions": "A level is the Fermi level at which two relaxed charges are equal in energy, whatever barrier lies between them. A vertical level keeps the atoms of its first charge, and has no attraction between electron and hole. Each method's edges are its own highest filled and lowest empty levels of the same cell with nothing added. They can be tail states, and they and the film's own traps can lie on the miscoordinated atoms that a fast quench leaves. U is the level at which a charge gains an electron less that at which it loses one. It is given only at sites where every carrier is on or beside the defect, and the spin on the Re changes in both steps with no bond between anions made or broken, so its mean needn't be the difference of the mean levels. A carrier counts as spread if under about half of it lies in a sphere of 15 atoms' volume. So small a cell can't hold a shallow, hydrogen-like state. A state with no unpaired electron is spin-restricted. Each method has its own state of each charge, which is the lowest that it found before any correction, except that one with a spread carrier has to be 0.7 eV lower to count, and one with a carrier trapped elsewhere 0.5 eV. Charges that weren't tried can be lower, as the film itself can trap further carriers. A bond is any contact within 0.45 Å of the covalent radii's sum that no third atom bridges at over 80°. But two cations, or two anions, that have two N or O neighbours in common count as bonded only if they share a filled orbital near the gap. Formation energies have the Fermi level at the method's own valence edge, and exchange atoms with hcp Re and bcc W. They leave out what the glass itself gained, where undoing the defect shows a gain. If the Re held all the change, its formal valence would be the charge plus 6. An atom's spin or share is that in its Voronoi cell. Where a state lists contacts between the film's cations, two that have an N or O neighbour in common appear only if they share a filled orbital near the gap. A real bond can be missing from that list.", "charges_tried": ["+1", "0", "−1", "−2", "−3"], "site": "4 of 6", "place_angstrom": [1.75, 8.44, 0.72], "bonds_of_the_W_that_was_there_in_r2scan": "O at 1.68, O at 1.87, O at 1.90, O at 1.90, O at 2.00 Å", "the_host_cells_atoms_by_number_of_bonds_in_r2scan": {"O": {"1": 19, "2": 57, "3": 5}, "W": {"4": 2, "5": 10, "6": 15}}, "structure_before_relaxing_made_from_the_r2scan_host": {"lattice_angstrom": [[11.431, 1.325, -2.055], [1.124, 13.928, 0.415], [-1.978, 0.511, 13.514]], "positions_angstrom": {"O1": [3.2, 6.25, 3.5], "O2": [7.05, 8.84, 0.23], "O3": [9.49, 2.51, 4.41], "O4": [0.54, 2.2, 6.27], "O5": [6.34, 2.39, -1.17], "O6": [10.69, 13.88, 4.27], "O7": [8.64, 14.05, 0.04], "O8": [5.62, 5.25, 11.25], "O9": [0.98, 9.41, 4.62], "O10": [8.27, 1.35, 2.01], "O11": [3.56, 6.27, 8.43], "O12": [8.55, 11.13, 5.32], "O13": [7.26, 13.14, 9.06], "O14": [10.4, 10.38, 7.37], "O15": [6.37, 2.67, 10.23], "O16": [5.33, 1.61, 7.97], "O17": [4.33, 9.61, 0.04], "O18": [4.48, 1.86, 2.09], "O19": [3.82, 9.11, 11.07], "O20": [3.67, 11.25, 3.36], "O21": [5.76, 5.22, 2.84], "O22": [-1.03, 11.6, 11.12], "O23": [11.24, 13.14, 6.63], "O24": [1.69, 2.3, 2.77], "O25": [0.17, 7.89, 0.88], "O26": [0.58, 6.69, 4.61], "O27": [1.44, 10.35, 10.63], "O28": [2.45, 7.39, 6.14], "O29": [1.41, 13.64, 7.34], "O30": [6.01, 12.01, 4.44], "O31": [4.66, 12.46, 0.79], "O32": [6.53, 11.62, 7.15], "O33": [4.87, 10.56, 9.06], "O34": [4.22, 13.76, 3.25], "O35": [3.7, 3.9, 9.62], "O36": [6.01, 10.63, 2.2], "O37": [5.68, 4.47, 7.84], "O38": [2.9, 1.15, 5.2], "O39": [2.17, 9.23, 2.4], "O40": [11.5, 11.4, 4.9], "O41": [1.48, 4.35, 5.12], "O42": [3.83, 5.21, 6.0], "O43": [-1.5, 8.32, 5.34], "O44": [10.07, 16.51, 0.05], "O45": [10.23, 1.67, 7.07], "O46": [4.93, 12.65, 12.96], "O47": [3.14, -0.08, 7.71], "O48": [6.78, 2.59, 3.75], "O49": [1.82, 11.63, 5.4], "O50": [3.94, 4.29, 1.57], "O51": [3.28, 2.9, 7.21], "O52": [2.55, 8.77, 8.72], "O53": [7.66, 11.94, 13.48], "O54": [3.45, 11.89, 10.87], "O55": [3.1, 14.53, 11.92], "O56": [1.32, 12.4, 12.23], "O57": [5.68, 14.54, 10.8], "O58": [2.41, 15.31, 9.29], "O59": [2.36, 11.25, 8.11], "O60": [0.99, 11.76, 2.71], "O61": [1.59, 10.38, 0.25], "O62": [7.95, 1.19, 8.62], "O63": [6.45, 11.77, 10.97], "O64": [7.92, 1.33, 5.91], "O65": [0.25, 7.52, 7.42], "O66": [6.55, 3.11, 1.23], "O67": [6.94, -0.07, 11.0], "O68": [8.9, 12.85, 7.01], "O69": [6.73, 13.31, 2.24], "O70": [5.19, 7.74, 2.18], "O71": [1.44, 5.14, 7.63], "O72": [2.03, 8.49, -1.16], "O73": [3.29, 6.58, 13.56], "O74": [4.15, 3.15, 4.1], "O75": [2.82, 6.93, 0.98], "O76": [1.2, 6.7, 9.9], "O77": [-1.05, 4.84, 6.06], "O78": [6.34, 14.09, 6.29], "O79": [-0.59, 3.18, 8.2], "O80": [7.76, 10.2, 9.12], "O81": [8.13, 13.72, 4.56], "W82": [-0.1, 1.39, 7.91], "W83": [6.54, 11.37, 9.06], "W84": [9.46, 15.22, 4.28], "W85": [5.48, 3.41, 2.76], "W86": [1.13, 11.89, 7.05], "W87": [3.16, 12.92, 12.4], "W88": [5.01, 3.72, 10.87], "W89": [3.12, 1.65, 3.37], "W90": [6.05, 0.86, 9.54], "W91": [7.59, 1.82, 0.3], "W92": [2.4, 5.95, 5.01], "W93": [10.13, 11.55, 6.18], "W94": [0.28, 10.89, 12.04], "W95": [0.15, 8.14, 5.63], "W96": [5.65, 9.17, 1.14], "W97": [1.84, 7.11, 8.4], "W98": [6.77, 12.91, 12.43], "W99": [3.19, 10.18, 9.94], "W100": [3.9, 1.12, 6.79], "W101": [1.99, 10.71, 3.57], "W102": [5.31, 12.41, 2.5], "W103": [9.91, 14.45, 7.63], "W104": [0.3, 4.03, 6.68], "W105": [4.0, 4.58, 7.75], "W106": [4.41, 6.02, 1.5], "W107": [7.2, 12.54, 5.62], "Re108": [1.75, 8.44, 0.72]}}, "gap_in_hse06_ev": 3.85, "gap_in_r2scan_ev": 2.79, "levels": [{"charges": "+1/0", "above_valence_edge_in_hse06_ev": 2.56, "below_conduction_edge_in_hse06_ev": 1.3, "above_valence_edge_in_r2scan_ev": 2.11}, {"charges": "0/−1", "above_valence_edge_in_hse06_ev": 3.59, "below_conduction_edge_in_hse06_ev": 0.27, "above_valence_edge_in_r2scan_ev": 2.88}, {"charges": "−1/−2", "above_valence_edge_in_hse06_ev": 3.54, "below_conduction_edge_in_hse06_ev": 0.31, "above_valence_edge_in_r2scan_ev": 2.61, "notes_on_hse06": ["Here a carrier lies mainly on the film's atoms beyond the defect's first neighbours at charge −2, in a trap that the film has anyway or that the defect made."]}, {"charges": "−2/−3", "above_valence_edge_in_hse06_ev": 3.71, "below_conduction_edge_in_hse06_ev": 0.14, "notes_on_hse06": ["Here a carrier lies mainly on the film's atoms beyond the defect's first neighbours at charge −2 and −3, in a trap that the film has anyway or that the defect made."]}, {"charges": "0/−2", "above_valence_edge_in_hse06_ev": 3.56, "below_conduction_edge_in_hse06_ev": 0.29, "above_valence_edge_in_r2scan_ev": 2.75, "notes_on_hse06": ["Here a carrier lies mainly on the film's atoms beyond the defect's first neighbours at charge −2, in a trap that the film has anyway or that the defect made."]}], "vertical_levels": [{"from_charge": "0", "to_charge": "+1", "above_valence_edge_in_hse06_ev": 1.3, "below_conduction_edge_in_hse06_ev": 2.55}, {"from_charge": "−1", "to_charge": "0", "above_valence_edge_in_hse06_ev": 2.7, "below_conduction_edge_in_hse06_ev": 1.16}], "u_by_charge_in_hse06_ev": {"0": 1.03}, "gained_by_the_glass_itself_in_hse06_ev": 0.04, "states_in_hse06": [{"charge": "+1", "unpaired_electrons": 0, "lowest_of_the_charges_tried_at_fermi_levels": "below 2.56 eV", "formation_energy_in_r2scan_ev": 0.3, "correction_included_in_hse06_ev": 0.04, "bonds_of_the_added_Re": "O at 1.66, O at 1.79, O at 1.82, O at 1.83, O at 1.95 Å", "unpaired_electrons_tried_in_either_method": [0], "starts": {"HSE06": 1, "r²SCAN": 9}, "largest_force_ev_per_angstrom": 0.034, "relaxed_positions_of_atoms_that_moved_over_0.15_angstrom": {"O5": [6.47, 2.47, -1.19], "O8": [5.82, 5.27, 11.19], "O17": [4.28, 9.5, 0.19], "O35": [3.86, 3.96, 9.59], "O37": [5.75, 4.57, 7.71], "W88": [5.16, 3.77, 10.84]}}, {"charge": "0", "unpaired_electrons": 1, "carriers": "on or beside the defect", "lowest_of_the_charges_tried_at_fermi_levels": "above 2.56 eV and below 3.56 eV", "formation_energy_in_r2scan_ev": 2.41, "bonds_of_the_added_Re": "O at 1.65, O at 1.88, O at 1.89, O at 1.90, O at 1.92 Å", "atoms_with_most_spin": [{"atom": "Re108", "spin": 0.69}], "unpaired_electrons_tried_in_either_method": [1], "starts": {"HSE06": 1, "r²SCAN": 12}, "largest_force_ev_per_angstrom": 0.02, "relaxed_positions_of_atoms_that_moved_over_0.15_angstrom": {"O2": [7.8, 8.52, 1.31], "O5": [6.44, 2.54, -1.14], "O8": [5.73, 5.3, 11.16], "O11": [3.39, 6.22, 8.41], "O14": [10.44, 10.49, 7.52], "O17": [5.6, 9.79, 0.02], "O18": [4.65, 1.98, 1.89], "O19": [3.76, 8.79, 10.9], "O21": [5.82, 5.32, 3.1], "O22": [-0.82, 11.79, 11.06], "O24": [1.85, 2.08, 2.45], "O25": [0.13, 7.46, 0.88], "O27": [1.37, 10.13, 10.56], "O28": [2.3, 7.34, 6.14], "O30": [6.02, 11.91, 4.66], "O31": [4.78, 12.12, 1.02], "O32": [6.59, 11.59, 7.3], "O34": [4.56, 13.7, 3.26], "O36": [6.06, 10.32, 2.54], "O37": [5.68, 4.61, 7.78], "O38": [3.08, 1.27, 5.02], "O39": [2.0, 9.36, 2.22], "O44": [10.18, 16.54, 0.15], "O47": [2.98, 0.06, 7.54], "O50": [4.32, 4.63, 1.4], "O52": [2.45, 8.7, 8.62], "O53": [7.83, 12.12, 13.47], "O54": [3.4, 11.5, 11.03], "O55": [2.77, 13.89, 12.14], "O56": [1.38, 11.6, 12.72], "O60": [1.03, 11.91, 2.75], "O61": [0.99, 9.96, -0.1], "O65": [0.1, 7.56, 7.37], "O66": [6.76, 3.31, 1.26], "O69": [6.97, 12.88, 2.31], "O70": [5.15, 7.87, 2.78], "O71": [1.2, 5.18, 7.55], "O72": [2.32, 8.25, -0.99], "O73": [3.56, 7.54, 14.05], "O74": [4.14, 3.23, 3.86], "O75": [2.9, 7.08, 1.19], "O76": [1.03, 6.71, 9.84], "O77": [-1.21, 4.66, 5.92], "O80": [7.77, 10.2, 9.29], "W85": [5.6, 3.57, 2.75], "W87": [3.27, 12.39, 12.68], "W89": [3.32, 1.59, 3.11], "W94": [0.21, 10.61, 11.91], "W96": [6.14, 8.81, 1.4], "W97": [1.67, 7.08, 8.33], "W98": [6.87, 13.07, 12.47], "W99": [3.19, 9.99, 9.9], "W102": [5.52, 12.1, 2.69], "W104": [0.15, 3.98, 6.63], "W106": [4.46, 6.37, 1.82], "W107": [7.23, 12.53, 5.77], "Re108": [1.52, 8.33, 0.71]}}, {"charge": "−1", "unpaired_electrons": 0, "carriers": "on or beside the defect", "formation_energy_in_r2scan_ev": 5.29, "correction_included_in_hse06_ev": 0.03, "bonds_of_the_added_Re": "O at 1.65, O at 1.92, O at 1.95, O at 1.96, O at 1.97 Å", "other_minima": [{"uncorrected_energy_over_this_in_hse06_ev": -0.12, "unpaired_electrons": 2, "carriers": "some trapped elsewhere in the film"}], "unpaired_electrons_tried_in_either_method": [0, 2], "starts": {"HSE06": 2, "r²SCAN": 20}, "largest_force_ev_per_angstrom": 0.019, "relaxed_positions_of_atoms_that_moved_over_0.15_angstrom": {"O2": [7.83, 8.47, 1.38], "O5": [6.45, 2.58, -1.13], "O7": [8.62, 14.2, 0.06], "O8": [5.75, 5.32, 11.15], "O11": [3.37, 6.21, 8.4], "O12": [8.6, 11.08, 5.49], "O14": [10.46, 10.52, 7.57], "O17": [5.71, 9.79, 0.02], "O18": [4.66, 1.96, 1.91], "O19": [3.73, 8.79, 10.88], "O21": [5.84, 5.3, 3.15], "O22": [-0.77, 11.86, 11.07], "O24": [1.87, 2.04, 2.46], "O25": [0.07, 7.34, 0.86], "O27": [1.37, 10.14, 10.54], "O28": [2.29, 7.34, 6.15], "O30": [6.04, 11.88, 4.7], "O31": [4.79, 12.1, 1.05], "O32": [6.6, 11.59, 7.32], "O34": [4.59, 13.67, 3.3], "O36": [6.06, 10.28, 2.56], "O37": [5.67, 4.62, 7.76], "O38": [3.08, 1.25, 5.05], "O39": [2.01, 9.36, 2.18], "O43": [-1.52, 8.46, 5.23], "O44": [10.19, 16.56, 0.18], "O47": [3.0, 0.06, 7.57], "O50": [4.32, 4.6, 1.46], "O52": [2.44, 8.7, 8.59], "O53": [7.74, 12.14, 13.51], "O54": [3.4, 11.51, 11.05], "O55": [2.62, 13.85, 12.16], "O56": [1.41, 11.46, 12.81], "O57": [5.61, 14.68, 10.78], "O61": [0.91, 9.91, -0.18], "O65": [0.07, 7.57, 7.37], "O66": [6.77, 3.33, 1.28], "O69": [6.98, 12.81, 2.35], "O70": [5.11, 7.87, 2.78], "O71": [1.17, 5.19, 7.52], "O72": [2.26, 8.23, -1.06], "O73": [3.58, 7.54, 14.07], "O74": [4.15, 3.21, 3.9], "O75": [2.9, 7.02, 1.15], "O76": [1.02, 6.71, 9.82], "O77": [-1.24, 4.66, 5.91], "O80": [7.71, 10.18, 9.34], "W83": [6.51, 11.34, 9.22], "W85": [5.6, 3.58, 2.78], "W87": [3.21, 12.37, 12.7], "W89": [3.34, 1.55, 3.12], "W91": [7.65, 1.96, 0.37], "W94": [0.17, 10.58, 11.95], "W96": [6.17, 8.76, 1.39], "W97": [1.66, 7.08, 8.32], "W98": [6.81, 13.09, 12.49], "W99": [3.13, 10.01, 9.9], "W102": [5.53, 12.04, 2.72], "W104": [0.12, 3.98, 6.62], "W106": [4.42, 6.37, 1.82], "W107": [7.24, 12.53, 5.8], "Re108": [1.44, 8.24, 0.67]}}, {"charge": "−2", "unpaired_electrons": 1, "carriers": "some trapped elsewhere in the film", "lowest_of_the_charges_tried_at_fermi_levels": "above 3.56 eV and below 3.71 eV", "formation_energy_in_r2scan_ev": 7.9, "correction_included_in_hse06_ev": 0.03, "bonds_of_the_added_Re": "O at 1.65, O at 1.91, O at 1.94, O at 1.97, O at 1.97 Å", "atoms_with_most_spin": [{"atom": "W99", "spin": 0.45, "from_the_added_atom_angstrom": 5.8, "bonds": "O at 1.67, O at 1.92, O at 1.95, O at 1.97, O at 2.03, O at 2.31 Å"}, {"atom": "W83", "spin": 0.14, "from_the_added_atom_angstrom": 5.4, "bonds": "O at 1.68, O at 1.82, O at 1.93, O at 1.93, O at 1.96 Å"}, {"atom": "W87", "spin": 0.11, "from_the_added_atom_angstrom": 5.4, "bonds": "O at 1.68, O at 1.84, O at 1.86, O at 1.95, O at 2.02, O at 2.29 Å"}], "other_minima": [{"uncorrected_energy_over_this_in_hse06_ev": 0.0, "unpaired_electrons": 3}], "unpaired_electrons_tried_in_either_method": [1, 3], "starts": {"HSE06": 5, "r²SCAN": 23}, "largest_force_ev_per_angstrom": 0.021, "relaxed_positions_of_atoms_that_moved_over_0.15_angstrom": {"O2": [7.83, 8.53, 1.36], "O5": [6.47, 2.61, -1.13], "O7": [8.64, 14.22, 0.04], "O8": [5.76, 5.35, 11.14], "O11": [3.36, 6.24, 8.39], "O13": [7.12, 13.2, 9.09], "O17": [5.68, 9.82, 0.03], "O18": [4.67, 1.99, 1.92], "O19": [3.68, 8.75, 10.85], "O21": [5.88, 5.33, 3.13], "O22": [-0.79, 11.88, 11.08], "O24": [1.88, 2.08, 2.49], "O25": [0.1, 7.32, 0.8], "O27": [1.32, 10.2, 10.54], "O28": [2.28, 7.34, 6.14], "O30": [6.02, 11.9, 4.69], "O31": [4.8, 12.16, 1.05], "O32": [6.64, 11.56, 7.29], "O34": [4.6, 13.72, 3.31], "O36": [6.06, 10.32, 2.56], "O37": [5.65, 4.65, 7.79], "O38": [3.12, 1.31, 5.07], "O39": [2.0, 9.41, 2.16], "O43": [-1.5, 8.49, 5.16], "O44": [10.22, 16.56, 0.18], "O47": [2.99, 0.09, 7.59], "O50": [4.33, 4.64, 1.44], "O52": [2.36, 8.71, 8.57], "O53": [7.75, 12.13, 13.53], "O54": [3.42, 11.53, 11.06], "O55": [2.67, 13.89, 12.13], "O56": [1.38, 11.57, 12.86], "O57": [5.59, 14.71, 10.78], "O60": [1.0, 11.92, 2.77], "O61": [0.9, 9.91, -0.2], "O63": [6.51, 11.87, 11.06], "O65": [0.04, 7.56, 7.32], "O66": [6.78, 3.34, 1.27], "O67": [6.89, 0.12, 10.99], "O69": [7.0, 12.86, 2.35], "O70": [5.13, 7.9, 2.79], "O71": [1.17, 5.17, 7.49], "O72": [2.33, 8.28, -1.04], "O73": [3.6, 7.58, 14.07], "O74": [4.17, 3.26, 3.88], "O75": [2.92, 7.05, 1.17], "O76": [1.0, 6.69, 9.81], "O77": [-1.24, 4.66, 5.86], "O78": [6.34, 14.03, 6.43], "O79": [-0.73, 3.15, 8.09], "O80": [7.73, 10.14, 9.36], "W83": [6.54, 11.33, 9.21], "W85": [5.63, 3.61, 2.77], "W87": [3.22, 12.4, 12.67], "W89": [3.36, 1.6, 3.15], "W91": [7.67, 1.96, 0.36], "W94": [0.2, 10.63, 11.95], "W96": [6.17, 8.81, 1.39], "W97": [1.63, 7.11, 8.31], "W98": [6.81, 13.06, 12.5], "W99": [3.15, 10.02, 9.9], "W102": [5.53, 12.1, 2.7], "W104": [0.12, 3.98, 6.59], "W106": [4.44, 6.41, 1.82], "W107": [7.23, 12.54, 5.8], "Re108": [1.45, 8.26, 0.65]}}, {"charge": "−3", "unpaired_electrons": 2, "carriers": "some trapped elsewhere in the film", "lowest_of_the_charges_tried_at_fermi_levels": "above 3.71 eV", "correction_included_in_hse06_ev": 0.08, "bonds_of_the_added_Re": "O at 1.65, O at 1.91, O at 1.94, O at 1.97, O at 1.97 Å", "atoms_with_most_spin": [{"atom": "W100", "spin": 0.47, "from_the_added_atom_angstrom": 9.2, "bonds": "O at 1.68, O at 1.90, O at 1.91, O at 1.94, O at 1.96 Å"}, {"atom": "W99", "spin": 0.46, "from_the_added_atom_angstrom": 5.8, "bonds": "O at 1.67, O at 1.92, O at 1.95, O at 1.97, O at 2.04, O at 2.32 Å"}, {"atom": "W83", "spin": 0.15, "from_the_added_atom_angstrom": 5.3, "bonds": "O at 1.68, O at 1.82, O at 1.93, O at 1.94, O at 1.95 Å"}, {"atom": "W107", "spin": 0.12, "from_the_added_atom_angstrom": 7.7, "bonds": "O at 1.77, O at 1.81, O at 1.86, O at 1.88, O at 2.05, O at 2.18 Å"}], "other_minima": [{"uncorrected_energy_over_this_in_hse06_ev": 0.0, "unpaired_electrons": 4}, {"uncorrected_energy_over_this_in_hse06_ev": 0.29, "unpaired_electrons": 0}], "unpaired_electrons_tried_in_either_method": [0, 2, 4], "starts": {"HSE06": 9, "r²SCAN": 23}, "largest_force_ev_per_angstrom": 0.016, "relaxed_positions_of_atoms_that_moved_over_0.15_angstrom": {"O2": [7.84, 8.43, 1.4], "O5": [6.49, 2.64, -1.14], "O7": [8.62, 14.24, 0.04], "O8": [5.87, 5.36, 11.13], "O11": [3.3, 6.18, 8.35], "O12": [8.64, 11.09, 5.44], "O14": [10.45, 10.48, 7.52], "O17": [5.71, 9.75, 0.03], "O18": [4.63, 1.96, 1.98], "O19": [3.71, 8.7, 10.82], "O21": [5.8, 5.29, 3.13], "O22": [-0.74, 11.89, 11.07], "O24": [1.81, 1.97, 2.56], "O25": [0.1, 7.31, 0.81], "O26": [0.42, 6.72, 4.55], "O27": [1.34, 10.16, 10.53], "O28": [2.23, 7.36, 6.11], "O30": [6.06, 11.85, 4.68], "O31": [4.83, 12.08, 1.07], "O32": [6.66, 11.54, 7.31], "O34": [4.61, 13.65, 3.29], "O35": [3.84, 4.0, 9.62], "O36": [6.11, 10.27, 2.57], "O37": [5.66, 4.6, 7.65], "O38": [3.07, 1.25, 5.06], "O39": [2.0, 9.38, 2.14], "O41": [1.29, 4.32, 4.98], "O42": [3.64, 5.21, 5.95], "O43": [-1.53, 8.52, 5.18], "O44": [10.2, 16.59, 0.2], "O47": [2.97, -0.01, 7.63], "O50": [4.29, 4.59, 1.44], "O52": [2.37, 8.68, 8.55], "O53": [7.76, 12.16, 13.55], "O54": [3.45, 11.47, 11.09], "O55": [2.64, 13.82, 12.15], "O56": [1.4, 11.48, 12.88], "O58": [2.33, 15.45, 9.27], "O60": [1.08, 11.93, 2.75], "O61": [0.9, 9.88, -0.23], "O63": [6.53, 11.85, 11.08], "O65": [0.01, 7.59, 7.32], "O66": [6.73, 3.31, 1.28], "O67": [6.93, 0.1, 11.01], "O69": [7.03, 12.83, 2.35], "O70": [5.11, 7.86, 2.79], "O71": [1.06, 5.21, 7.41], "O72": [2.31, 8.24, -1.07], "O73": [3.6, 7.51, 14.08], "O74": [4.11, 3.24, 3.91], "O75": [2.92, 7.03, 1.14], "O76": [0.97, 6.67, 9.77], "O77": [-1.33, 4.61, 5.79], "O79": [-0.76, 3.15, 8.04], "O80": [7.75, 10.12, 9.38], "W83": [6.57, 11.32, 9.23], "W85": [5.56, 3.54, 2.8], "W87": [3.24, 12.34, 12.7], "W88": [5.15, 3.86, 10.85], "W89": [3.3, 1.54, 3.22], "W91": [7.65, 1.98, 0.36], "W92": [2.22, 5.9, 4.98], "W94": [0.21, 10.59, 11.93], "W96": [6.18, 8.77, 1.43], "W97": [1.62, 7.09, 8.28], "W98": [6.82, 13.07, 12.5], "W99": [3.17, 9.99, 9.89], "W102": [5.57, 12.07, 2.73], "W104": [0.05, 3.98, 6.52], "W106": [4.43, 6.36, 1.81], "W107": [7.23, 12.54, 5.82], "Re108": [1.45, 8.24, 0.63]}}]}